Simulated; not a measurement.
{"formula": "CsLaMgI6", "space_group": "P312", "property": "electric field gradients and quadrupole couplings", "method": {"name": "r²SCAN+rVV10", "program": "dft", "known_error": "In our tests on 74 crystals, 83 quadrupole couplings of various elements lay typically 10% from the measured ones, and within 25% four times in five, though small ones can be far off."}, "notes": ["The gradients are for atoms at rest. Vzz is the tensor's principal value of largest size. A coupling is the size of eQVzz/h, for the isotope's tabulated quadrupole moment Q (Stone, IAEA, INDC(NDS)-0833, 2021).", "Spin–orbit coupling is left out, which can move the gradients at and beside I. In our tests it moved some heavy elements' by next to nothing, and Bi's in Bi₂Se₃ by over half.", "The remaining notes are on the crystal's structure and ground state.", "The gap of a halide in r²SCAN+rVV10 is typically 25 to 35% too narrow, by our tests.", "With spin–orbit coupling a gap in r²SCAN+rVV10 is usually too narrow, so it needn't be nearer the real one than the gap without."], "values": {"sites": {"Cs": {"Vzz_1e21_V_per_m2": -2.69, "asymmetry": 0.0, "isotope": "133Cs", "quadrupole_coupling_size_MHz": 0.223, "highest_NQR_line_MHz": 0.048}, "La": {"Vzz_1e21_V_per_m2": 1.44, "asymmetry": 0.0, "isotope": "139La", "quadrupole_coupling_size_MHz": 7.19, "highest_NQR_line_MHz": 1.54}, "Mg": {"Vzz_1e21_V_per_m2": -0.181, "asymmetry": 0.0, "isotope": "25Mg", "quadrupole_coupling_size_MHz": 0.871, "highest_NQR_line_MHz": 0.261}, "I": {"Vzz_1e21_V_per_m2": -13.6, "asymmetry": 0.67, "Vzz_axis": "at 88° to its shortest bond (to Mg)", "isotope": "127I", "quadrupole_coupling_size_MHz": 226, "highest_NQR_line_MHz": 63.1}}}, "structure": {"cell": {"a": 7.886, "c": 8.25}, "sites": [["Cs", "1a", 0, 0, 0], ["La", "1d", "1/3", "2/3", 0.5], ["Mg", "1f", "2/3", "1/3", 0.5], ["I", "6l", 0.3814, 0.0222, 0.7132]], "relaxed_in": "r²SCAN+rVV10", "starting_structure": "a calculated one from the Alexandria database"}, "ground_state": {"method": "r²SCAN+rVV10", "program": "dft", "energy_above_hull_meV_per_atom": 77, "magnetic_order": "none"}, "notes_on_the_results": {"notes": ["By Löwdin's projections, I's p orbital along the axis of Vzz holds 1.89 electrons, and the two across it 1.78 each on average. These counts move charge from anions to cations, so they compare only between sites with like neighbours, and to about 0.03 electron. In our tests an imbalance of under 0.2 electron followed the gradient poorly."]}, "run_times": {"this_property": ["r²SCAN+rVV10 single point with electric field gradients (9 atoms, 5×5×5 k-mesh): 53 s on 4 vCPUs (Intel Xeon).", "r²SCAN+rVV10 single point (9 atoms, 5×5×5 k-mesh): 65 s on 4 vCPUs (Intel Xeon).", "Together these used 7.9 vCPU-minutes."]}}